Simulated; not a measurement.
{"formula": "C16H20F12O4", "space_group": "P-1", "property": "electric field gradients and quadrupole couplings", "method": {"name": "r²SCAN+rVV10", "program": "dft", "known_error": "In our tests on 74 crystals, 83 quadrupole couplings of various elements lay typically 10% from the measured ones, and within 25% four times in five, though small ones can be far off."}, "notes": ["The gradients are for atoms at rest. Vzz is the tensor's principal value of largest size. A coupling is the size of eQVzz/h, for the isotope's tabulated quadrupole moment Q (Stone, IAEA, INDC(NDS)-0833, 2021). A site's number counts its element's sites in the structure's order.", "Our tests had no ²H. Where water or a CH₃, NH₃ or NH₄ group turns, a measured coupling is an average, and can be far smaller.", "The remaining notes are on the crystal's structure and ground state.", "In a crystal of molecules, the gap in r²SCAN+rVV10 was typically 35 to 45% narrower than by G₀W₀ in our tests."], "caution": "Some of these results are doubtful; see the notes after them.", "values": {"sites": {"C1": {"Vzz_1e21_V_per_m2": -3.83, "asymmetry": 0.03}, "C2": {"Vzz_1e21_V_per_m2": 2.56, "asymmetry": 0.51}, "C3": {"Vzz_1e21_V_per_m2": -4.01, "asymmetry": 0.04}, "C4": {"Vzz_1e21_V_per_m2": -3.81, "asymmetry": 0.84}, "C5": {"Vzz_1e21_V_per_m2": -1.44, "asymmetry": 0.96}, "C6": {"Vzz_1e21_V_per_m2": 0.67, "asymmetry": 0.7}, "C7": {"Vzz_1e21_V_per_m2": 0.55, "asymmetry": 0.68}, "C8": {"Vzz_1e21_V_per_m2": 4.35, "asymmetry": 0.06}, "H1": {"Vzz_1e21_V_per_m2": 2.55, "asymmetry": 0.04, "isotope": "2H", "quadrupole_coupling_size_MHz": 0.176, "highest_NQR_line_MHz": 0.134}, "H2": {"Vzz_1e21_V_per_m2": 2.83, "asymmetry": 0.03, "isotope": "2H", "quadrupole_coupling_size_MHz": 0.196, "highest_NQR_line_MHz": 0.148}, "H3": {"Vzz_1e21_V_per_m2": 2.77, "asymmetry": 0.03, "isotope": "2H", "quadrupole_coupling_size_MHz": 0.191, "highest_NQR_line_MHz": 0.145}, "H4": {"Vzz_1e21_V_per_m2": 2.62, "asymmetry": 0.08, "isotope": "2H", "quadrupole_coupling_size_MHz": 0.181, "highest_NQR_line_MHz": 0.14}, "H5": {"Vzz_1e21_V_per_m2": 2.84, "asymmetry": 0.02, "isotope": "2H", "quadrupole_coupling_size_MHz": 0.196, "highest_NQR_line_MHz": 0.148}, "H6": {"Vzz_1e21_V_per_m2": 2.63, "asymmetry": 0.06, "isotope": "2H", "quadrupole_coupling_size_MHz": 0.182, "highest_NQR_line_MHz": 0.139}, "H7": {"Vzz_1e21_V_per_m2": 2.76, "asymmetry": 0.02, "isotope": "2H", "quadrupole_coupling_size_MHz": 0.19, "highest_NQR_line_MHz": 0.144}, "H8": {"Vzz_1e21_V_per_m2": 2.66, "asymmetry": 0.06, "isotope": "2H", "quadrupole_coupling_size_MHz": 0.184, "highest_NQR_line_MHz": 0.141}, "H9": {"Vzz_1e21_V_per_m2": 2.71, "asymmetry": 0.05, "isotope": "2H", "quadrupole_coupling_size_MHz": 0.187, "highest_NQR_line_MHz": 0.143}, "H10": {"Vzz_1e21_V_per_m2": 2.81, "asymmetry": 0.03, "isotope": "2H", "quadrupole_coupling_size_MHz": 0.194, "highest_NQR_line_MHz": 0.147}, "O1": {"Vzz_1e21_V_per_m2": 19.2, "asymmetry": 0.9, "Vzz_axis": "at 26° to its shortest bond (to C)", "isotope": "17O", "quadrupole_coupling_size_MHz": 11.9, "highest_NQR_line_MHz": 3.2}, "O2": {"Vzz_1e21_V_per_m2": 17.8, "asymmetry": 0.9, "Vzz_axis": "at 30° to its shortest bond (to C)", "isotope": "17O", "quadrupole_coupling_size_MHz": 11.0, "highest_NQR_line_MHz": 2.96}, "F1": {"Vzz_1e21_V_per_m2": 27.3, "asymmetry": 0.02}, "F2": {"Vzz_1e21_V_per_m2": 27.5, "asymmetry": 0.04}, "F3": {"Vzz_1e21_V_per_m2": 27.6, "asymmetry": 0.04}, "F4": {"Vzz_1e21_V_per_m2": 27.1, "asymmetry": 0.03}, "F5": {"Vzz_1e21_V_per_m2": 27.4, "asymmetry": 0.03}, "F6": {"Vzz_1e21_V_per_m2": 27.3, "asymmetry": 0.03}}}, "structure": {"cell": {"a": 5.399, "b": 9.457, "c": 9.636, "alpha": 99.64, "beta": 104.06, "gamma": 93.23}, "sites": [["C", "2i", 0.0462, 0.4346, 0.3046], ["C", "2i", 0.0624, 0.3736, 0.1476], ["C", "2i", 0.128, 0.215, 0.1373], ["C", "2i", 0.2313, 0.6156, 0.0906], ["C", "2i", 0.2753, 0.4602, 0.1088], ["C", "2i", 0.3118, 0.142, 0.5474], ["C", "2i", 0.3204, 0.0844, 0.6867], ["C", "2i", 0.4452, 0.8513, 0.1927], ["H", "2i", 0.0694, 0.6557, 0.129], ["H", "2i", 0.1535, 0.0863, 0.4579], ["H", "2i", 0.1487, 0.1075, 0.7243], ["H", "2i", 0.2695, 0.8736, 0.227], ["H", "2i", 0.2877, 0.2566, 0.563], ["H", "2i", 0.3127, 0.4024, 0.0094], ["H", "2i", 0.322, 0.9673, 0.6684], ["H", "2i", 0.438, 0.8934, 0.0927], ["H", "2i", 0.4505, 0.4641, 0.1947], ["H", "2i", 0.4899, 0.1282, 0.5142], ["O", "2i", 0.1888, 0.627, 0.9381], ["O", "2i", 0.4573, 0.6982, 0.1654], ["F", "2i", 0.0241, 0.4308, 0.6866], ["F", "2i", 0.0481, 0.87, 0.8307], ["F", "2i", 0.1272, 0.6438, 0.6538], ["F", "2i", 0.1357, 0.161, -0.0001], ["F", "2i", 0.2729, 0.4405, 0.4011], ["F", "2i", 0.3571, 0.203, 0.2248]], "relaxed_in": "r²SCAN+rVV10", "starting_structure": "a measured one from the Crystallography Open Database"}, "ground_state": {"method": "r²SCAN+rVV10", "program": "dft", "energy_above_hull_meV_per_atom": 273, "magnetic_order": "none"}, "notes_on_the_results": {"notes": ["By Löwdin's projections, O1's p orbital along the axis of Vzz holds 1.23 electrons, and the two across it 1.76 each on average; O2's p orbital along the axis of Vzz holds 1.24 electrons, and the two across it 1.74 each on average. These counts move charge from anions to cations, so they compare only between sites with like neighbours, and to about 0.03 electron. In our tests such counts followed large changes of a gradient, but not always those of about 10%.", "Where the asymmetry is near 1, Vzz's sign and axis say little.", "The remaining notes are on the crystal's structure and ground state.", "Its volume ends 7% smaller than in the measured structure from which it began. The calculation leaves out thermal and zero-point expansion."]}, "run_times": {"this_property": ["r²SCAN+rVV10 single point with electric field gradients (52 atoms, 84 k-points): 23 s on 16 vCPUs (Intel Xeon).", "r²SCAN+rVV10 single point (52 atoms, 84 k-points): 27 s on 16 vCPUs (Intel Xeon).", "Together these used 13 vCPU-minutes."]}}